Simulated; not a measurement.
{"formula": "Rb2PuBr4F2", "space_group": "P-1", "property": "magnetic ordering temperature, exchange couplings and magnons", "method": {"name": "r²SCAN+U (U = 1 eV on Pu) fit to collinear orders' energies, with a classical Monte Carlo", "program": "The DFT code and UppASD 6.0.2", "known_error": "Our tests had too few crystals with such spins to give its error."}, "notes": ["These values belong to the calculated collinear order, which may well not be the real one, and another order would have others.", "The couplings are from the energies of collinear orders, with the relaxed crystal held. 18 runs were made, in cells of up to 36 atoms. The k-meshes have 12 to 24 points.", "The Curie–Weiss temperature is much rougher than an ordering temperature, and can have the wrong sign where couplings compete.", "With the same couplings, quantum spins S would have mean-field and Curie–Weiss temperatures (S + 1)/S times as large as these classical ones.", "With a U the couplings and magnons may still be too strong. Classical spins order too low, which can hide that in the temperature.", "The remaining notes are on the crystal's structure and ground state.", "An order of f orbitals can distort a crystal far more here than it really does.", "r²SCAN+U can choose the wrong magnetic order, or give one to a crystal that really has none."], "caution": "The crystal's structure or ground state is in some doubt; see the notes after the results.", "structure": {"cell": {"a": 6.325, "b": 6.938, "c": 7.113, "alpha": 69.49, "beta": 85.84, "gamma": 76}, "sites": [["Rb", "2i", 0.3669, 0.3778, 0.2732], ["Pu", "1a", 0, 0, 0], ["Br", "2i", 0.1822, 0.3473, 0.8006], ["Br", "2i", 0.2341, 0.8963, 0.3529], ["F", "2i", 0.26, 0.7785, 0.9339]], "relaxed_in": "r²SCAN+U (U = 1 eV on Pu)", "starting_structure": "a calculated one from the Alexandria database"}, "values": {"curie_temperature_K": null}, "ground_state": {"method": "r²SCAN+U", "program": "dft", "energy_above_hull_meV_per_atom": 59, "magnetic_order": "ferromagnetic", "kind_of_order_is_decided_in_this_method": false}, "notes_on_the_results": {"notes": ["Because of the f moments of Pu, none of the figures below is given as a value.", "They are fitted to E = −Σ J e·e over pairs of unit vectors, so a positive J favours parallel spins. There are 6 couplings, out to 9.2 Å, which take in those of longer bonds. Of the couplings, 2 are too small to tell from none, and taken as none. The fit misses the energies by 0.00 meV per spin, where those energies span 0.26 meV per spin. The spins are Pu 4.0 μB, by the orders' net moments. Spin–orbit coupling is left out, and the functional describes the f moments of Pu badly, so what follows may be far from the truth.", "The chief couplings in meV, each with the first atom's number of such neighbours: Pu–Pu +0.02 (2 at 6.32 Å), +0.01 (2 at 6.94 Å), 0.00 (2 at 7.11 Å), +0.10 (2 at 8.01 Å).", "All of one atom's couplings add up to: Pu +0.25 meV.", "In the model this order is stable against every small turn, so no spiral, canting or other order lies lower.", "In a classical Monte Carlo (UppASD) it orders at 0.53 K, against 0.98 K in mean field. The Curie–Weiss temperature is +0.98 K for these classical spins.", "Magnons, by UppASD's linear spin-wave theory without anisotropy: their band is 0.26 meV wide, and the stiffness D of ħω = Dq² is 0.56 meV Å², the geometric mean of three principal values that run from 0.17 to 3.3. That is an exchange stiffness A of 0.00 pJ/m.", "The remaining notes are on the crystal's structure and ground state.", "The crystal's relaxation moved far from the starting structure.", "The crystal's relaxation began in space group C2/m with 9 atoms in the primitive cell, and didn't keep that symmetry.", "The ground state's moments on plutonium are the spins alone, without the orbital moments that spin–orbit coupling brings. The real moments on plutonium, and their order, may be quite different, or they may vanish.", "The magnetic order is undecided, since the lowest states are too close to rank with confidence.", "The gap depends on the order: in r²SCAN+U and on the same k-points, another state, with opposed spins and no net moment, has a gap that is 0.10 eV wider."]}, "run_times": {"this_property": ["r²SCAN+U single point, 18 runs (spin-polarised): from 20 s (18 atoms, 18 k-points) to 3.2 min (36 atoms, 12 k-points) on 16 vCPUs, summing to 19 min.", "UppASD, classical Heisenberg Monte Carlo temperature scan with the model's ground state and spin waves (1 spin and 4 couplings per cell, supercells of some thousands of spins): 26 s on 16 vCPUs (AMD EPYC).", "Together these used 5.1 vCPU-hours."]}}